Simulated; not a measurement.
{"formula": "Li2IrSi3", "space_group": "P6_3/mmc", "property": "surface energy and work function", "of": {"face": "(1 0 -1 0)", "termination": "Li2Si, with 2 Si at 0.71 Å beneath it as cut"}, "method": {"name": "r²SCAN on a slab", "program": "dft", "known_error": "In our r²SCAN tests, work functions were 0.2 eV too low on average and up to 0.7 (37 faces of 16 crystals), and five elements' mean surface energies within 21% of measurement; compounds' are untested."}, "notes": ["The surface stress is rough: in our test on one face of a metal, it went from 0.8 to 1.9 N/m with the mesh and the thickness.", "The cut breaks 30.6 Li–Si (2.80 to 2.91 Å), 10.2 Li–Ir (2.91 Å), 10.2 Li–Li (3.02 Å) and 10.2 Si–Si (2.43 Å) bonds per nm², for the two new faces together.", "The slab is bare and stoichiometric. A learned potential (PET-OMat) chose its cut and starting positions, from which r²SCAN relaxed it. A reconstruction may have been missed, and no other thickness was tried.", "The values leave out spin–orbit coupling."], "structure": {"cell": {"a": 4.983, "c": 7.87}, "sites": [["Li", "4f", "1/3", "2/3", 0.0582], ["Ir", "2a", 0, 0, 0], ["Si", "6h", 0.829, 0.658, 0.25]], "relaxed_in": "r²SCAN", "starting_structure": "a calculated one from the Open Quantum Materials Database", "slab": {"atoms": 36, "thickness_A": 12.9, "surface_cell": {"a": 4.98, "b": 7.87, "gamma": 90.0}}}, "values": {"surface_energy_J_per_m2": 1.02, "work_function_eV": 3.8, "tensile_surface_stress_averaged_over_directions_N_per_m": 0.2, "outer_atoms_move_out_from_slab_middle_A": {"Li": -0.22, "Si": -0.02}}, "ground_state": {"method": "r²SCAN", "program": "dft", "energy_above_hull_meV_per_atom": 0, "magnetic_order": "none"}, "run_times": {"this_property": ["The learned potential PET-OMat, first guess at the structure, which DFT may not use (12 atoms): 12 s on 4 vCPUs (AMD EPYC).", "The learned potential PET-OMat, screening and relaxations of candidate slabs, 3 runs (at most 112 atoms): from 72 s (1 face) to 2.6 min (12 faces) on 16 vCPUs, summing to 5.2 min.", "r²SCAN relaxation in a fixed cell (36 atoms, 40 k-points, cell with vacuum, 6 steps): 2.7 min on 4 vCPUs (Intel Xeon Platinum 8375C).", "r²SCAN single point, 2 runs: 57 s (12 atoms, 1,232 k-points) and 81 s (36 atoms, 77 k-points, cell with vacuum) on 4 vCPUs (Intel Xeon).", "r²SCAN relaxation in a fixed cell, 3 runs (cell with vacuum): from 45 s (36 atoms, 32 k-points, 5 steps) to 54 s (36 atoms, 32 k-points, 6 steps) on 16 vCPUs (AMD EPYC), summing to 2.5 min.", "r²SCAN single point, 4 runs: from 21 s (24 atoms, 693 k-points) to 52 s (36 atoms, 66 k-points, cell with vacuum) on 16 vCPUs (AMD EPYC), summing to 2.9 min.", "r²SCAN single point (12 atoms, 1,188 k-points): 83 s on 4 vCPUs (AMD EPYC).", "Together these used 3.2 vCPU-hours.", "These runs were for 4 cuts of its faces together."]}}